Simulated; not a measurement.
{"formula": "Ba8Bi10O27", "space_group": "R-3", "property": "electric field gradients and quadrupole couplings", "method": {"name": "r²SCAN", "program": "dft", "known_error": "In our tests on 74 crystals, 83 quadrupole couplings of various elements lay typically 10% from the measured ones, and within 25% four times in five, though small ones can be far off."}, "notes": ["The gradients are for atoms at rest. Vzz is the tensor's principal value of largest size. A coupling is the size of eQVzz/h, for the isotope's tabulated quadrupole moment Q (Stone, IAEA, INDC(NDS)-0833, 2021, and for Bi arXiv:2503.19488). A site's number counts its element's sites in the structure's order. The gradients are calculated with harder PAW data than usual, which can change the gradients at elements other than Bi by about a tenth.", "Spin–orbit coupling is left out, which can move the gradients at and beside Bi. In our tests it moved some heavy elements' by next to nothing, and Bi's in Bi₂Se₃ by over half."], "caution": "Some of these results are doubtful; see the notes after them.", "structure": {"cell": {"a": 10.747, "c": 22.488}, "sites": [["Ba", "6c", 0, 0, 0.1622], ["Ba", "18f", 0.0035, 0.341, 0.6074], ["Bi", "3a", 0, 0, 0], ["Bi", "3b", 0, 0, 0.5], ["Bi", "6c", 0, 0, 0.3418], ["Bi", "18f", 0.0006, 0.3311, 0.4443], ["O", "9d", 0.5, 0, 0.5], ["O", "18f", 0.0126, 0.8136, 0.2928], ["O", "18f", 0.0178, 0.1701, 0.0565], ["O", "18f", 0.0266, 0.5043, 0.8423], ["O", "18f", 0.0444, 0.8784, 0.5863]], "relaxed_in": "r²SCAN", "starting_structure": "a calculated one from the Alexandria database"}, "values": {"sites": {"Ba1": {"Vzz_1e21_V_per_m2": 10.4, "asymmetry": 0.0, "isotope": "137Ba", "quadrupole_coupling_size_MHz": 59.5, "highest_NQR_line_MHz": 29.8}, "Ba2": {"Vzz_1e21_V_per_m2": -8.12, "asymmetry": 0.51, "isotope": "137Ba", "quadrupole_coupling_size_MHz": 46.3, "highest_NQR_line_MHz": 24.1}, "Bi1": {"Vzz_1e21_V_per_m2": -2.86, "asymmetry": 0.0, "Vzz_axis": "along c", "isotope": "209Bi", "quadrupole_coupling_size_MHz": 29.2, "highest_NQR_line_MHz": 4.87}, "Bi2": {"Vzz_1e21_V_per_m2": -23.9, "asymmetry": 0.0, "Vzz_axis": "along c", "isotope": "209Bi", "quadrupole_coupling_size_MHz": 244, "highest_NQR_line_MHz": 40.7}, "Bi3": {"Vzz_1e21_V_per_m2": -10.6, "asymmetry": 0.0, "Vzz_axis": "along c", "isotope": "209Bi", "quadrupole_coupling_size_MHz": 108, "highest_NQR_line_MHz": 18.0}, "Bi4": {"Vzz_1e21_V_per_m2": -4.35, "asymmetry": 0.85, "Vzz_axis": "towards a neighbouring O", "isotope": "209Bi", "quadrupole_coupling_size_MHz": 44.4, "highest_NQR_line_MHz": 6.94}, "O1": {"Vzz_1e21_V_per_m2": 12.3, "asymmetry": 0.05, "isotope": "17O", "quadrupole_coupling_size_MHz": 7.64, "highest_NQR_line_MHz": 2.29}, "O2": {"Vzz_1e21_V_per_m2": 9.54, "asymmetry": 0.22, "isotope": "17O", "quadrupole_coupling_size_MHz": 5.9, "highest_NQR_line_MHz": 1.75}, "O3": {"Vzz_1e21_V_per_m2": 12.0, "asymmetry": 0.05, "isotope": "17O", "quadrupole_coupling_size_MHz": 7.43, "highest_NQR_line_MHz": 2.23}, "O4": {"Vzz_1e21_V_per_m2": 11.0, "asymmetry": 0.11, "isotope": "17O", "quadrupole_coupling_size_MHz": 6.79, "highest_NQR_line_MHz": 2.03}, "O5": {"Vzz_1e21_V_per_m2": -6.49, "asymmetry": 0.87, "isotope": "17O", "quadrupole_coupling_size_MHz": 4.01, "highest_NQR_line_MHz": 1.08}}}, "ground_state": {"method": "r²SCAN", "program": "dft", "energy_above_hull_meV_per_atom": 78, "magnetic_order": "none"}, "notes_on_the_results": {"notes": ["By Löwdin's projections, Bi2's p orbital along the axis of Vzz holds 0.55 electrons, and the two across it 0.49 each on average; Bi3's p orbital along the axis of Vzz holds 0.57 electrons, and the two across it 0.54 each on average; Bi4's p orbital along the axis of Vzz holds 0.57 electrons, and the two across it 0.56 each on average. These counts move charge from anions to cations, so they compare only between sites with like neighbours, and to about 0.03 electron. In our tests an imbalance of under 0.2 electron followed the gradient poorly.", "At Ba1, Ba2, O1, O2, O3, O4 and O5, a coarser mesh of k-points may change the gradient by up to a quarter, or by 0.04 × 10²¹ V/m² where it is small.", "Where the asymmetry is near 1, Vzz's sign and axis say little.", "The remaining notes are on the crystal's structure and ground state.", "The ground state's bands, in r²SCAN, touch or overlap only slightly, and that functional can close a real gap."]}, "run_times": {"this_property": ["r²SCAN single point with electric field gradients, 2 runs (45 atoms, 800 eV cutoff): 67 s (80 k-points) and 3.3 min (162 k-points) on 16 vCPUs (AMD EPYC).", "r²SCAN single point (45 atoms, 5×5×5 k-mesh): 49 s on 16 vCPUs (AMD EPYC).", "Together these used 84 vCPU-minutes."]}}